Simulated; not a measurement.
{"formula": "Cr", "space_group": "Im-3m", "property": "the elastic constants, and the bulk, shear and Young's moduli", "method": {"name": "small strains, starting from the crystal as relaxed in r²SCAN", "program": "our DFT code", "run_in": "r²SCAN", "as_run": ["Our DFT code strained the relaxed crystal, in r²SCAN."], "in_general": "The cell is strained slightly along each independent direction, its atoms are relaxed, and the elastic constants are read from the stresses, in the ground state's own method and magnetic order. The moduli are Hill's means for a dense polycrystal at 0 K. They say how a perfect crystal gives at first, and nothing of when it yields or breaks. Our DFT code, VASP or ABINIT gives the forces and stresses, and our own scripts fit the constants to them. Outside our DFT code they also relax the atoms, and they correct VASP's stress for its cutoff."}, "notes": ["Our DFT code strained the relaxed crystal, in r²SCAN."], "structure": {"cell": {"a": 2.961}, "sites": [["Cr", "2a", 0, 0, 0]], "relaxed_in": "r²SCAN", "starting_structure": "a measured one from the Crystallography Open Database"}, "values": {"bulk_modulus_in_GPa": 108, "shear_modulus_in_GPa": 122, "Young's_modulus_in_GPa": 266}, "notes_on_the_results": {"notes": ["Elastic constants in GPa (atoms relaxed under strains of about 2%): C₁₁ = 305, C₁₂ = 9.1, C₄₄ = 108.", "A polycrystal, by Hill's mean: bulk modulus 108 GPa, shear modulus 122 GPa, Young's modulus 266 GPa, Poisson's ratio 0.09."]}, "run_times": {"this_calculation": ["Our DFT code, r²SCAN relaxation in a fixed cell for the elastic constants, 3 runs (2 atoms, 28×28×28 k-mesh, spin-polarised, 1 step): 7 to 33 s each on 16 vCPUs (AMD EPYC), summing to 63 s."]}}